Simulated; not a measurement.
{"formula": "Bi2Sn3Te2S4", "space_group": "R-3m", "property": "infrared spectrum", "method": {"name": "r²SCAN+rVV10, from the harmonic vibrations at Γ and the Born charges, with the response to a field in r²SCAN", "program": "dft", "known_error": "In our tests of r²SCAN on 200 measured infrared and Raman lines of 41 crystals, half of the frequencies were within 1.6% and nine in ten within 7%, soft ones worst, but no intensity was compared with a measurement."}, "notes": ["By symmetry, the optical modes are 5A1g + 5Eg, seen in Raman spectra alone; and 5A2u + 5Eu, seen in infrared spectra alone.", "Only a few kinds of bond are examined in naming a mode's motion, so it may also stretch others.", "The lines are at their harmonic, transverse frequencies, and a negative one is imaginary. Stability away from Γ wasn't calculated. Intensities are areas, averaged over directions and for a mole of the formula as it's written. A relative one has the largest as 100, and is null where symmetry forbids the line. Brackets give the direction of the field that is absorbed. Only the main shares of the kinetic energy are given.", "The remaining notes are on the crystal's structure and ground state.", "Without spin–orbit coupling, the gap in r²SCAN+rVV10 of a compound of Pb, Bi or Po can be far wider than the real one, as it is in PbTe and Bi₂Te₃."], "caution": "Some of these results are doubtful; see the notes after them.", "structure": {"cell": {"a": 4.175, "c": 60.435}, "sites": [["Bi", "6c", 0, 0, 0.4437], ["Sn", "3a", 0, 0, 0], ["Sn", "6c", 0, 0, 0.2792], ["Te", "6c", 0, 0, 0.193], ["S", "6c", 0, 0, 0.0806], ["S", "6c", 0, 0, 0.3603]], "relaxed_in": "r²SCAN+rVV10", "starting_structure": "a calculated one, made by putting other elements into a structure from the Materials Project or the Crystallography Open Database and relaxing it with the learned potential PET-OMat"}, "values": {"infrared_active_lines": 10, "strongest_line_cm-1": null}, "ground_state": {"method": "r²SCAN+rVV10", "program": "dft", "energy_above_hull_meV_per_atom": 55, "magnetic_order": "none"}, "notes_on_the_results": {"notes": ["In r²SCAN+rVV10 the gap is only 0.09 eV, under our limit of 0.1 eV, below which the response to a field may not be converged. So the spectrum's numbers are only as calculated, and the instability is unsure too. None but the number of lines counts as a value.", "The mode at 46i cm⁻¹ would give the strongest line if its frequency were real.", "The Born charges, as means over directions and each element's atoms, are 5.31 for Bi, 4.83 for Sn, −2.61 for Te and −4.97 for S. A line's dipole needn't follow from the mean Born charges, since their principal values run from 3.35 to 6.29 for Bi, from 3.20 to 5.59 for Sn, from −3.38 to −1.06 for Te and from −5.78 to −3.36 for S.", "An imaginary frequency means that in r²SCAN+rVV10 the crystal would distort along that vibration. Moving the atoms along the vibration at 46i cm⁻¹ would lower the space group to Cm or C2, or further, depending on how its components are combined.", "Spin–orbit coupling closes the gap in r²SCAN+rVV10, so these values, which leave it out, may be far off."]}, "run_times": {"this_property": ["r²SCAN+rVV10 finite-difference Γ-point phonons with their ground state (11 atoms, 169 k-points): 8.9 min on 4 vCPUs (Intel Xeon Platinum 8259CL).", "r²SCAN DFPT permittivity and Born charges with their ground state (11 atoms, 169 k-points, 2,312-point k-mesh for the density and further k-points of its own for the field's response): 9 s on one H100 GPU.", "Together these used 36 vCPU-minutes and 9 s of an H100."]}}